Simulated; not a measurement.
{"formula": "PdCuAg4", "space_group": "C2/m", "property": "plasma frequency and Fermi velocity", "method": {"name": "r²SCAN", "program": "The DFT code and BoltzTraP2 26.3.1", "known_error": "In our tests on 28 metals, its plasma frequencies missed the measured ones by 13% in the median and were mostly too high, most of all in the magnets Fe and FeSn, at 1.7 and 2.6 times the measured."}, "notes": ["BoltzTraP2 interpolated the bands from 4906 irreducible k-points. The sums over the Fermi surface are at 300 K, without spin–orbit coupling. The plasma frequency is Drude's, unscreened. All electrons are taken to have one mean free path λ, which isn't calculated. Correlations that make electrons heavier are left out."], "values": {"plasma_frequency_eV": 7.75, "rms_fermi_velocity_1e5_m_per_s": 11.5, "resistivity_times_mean_free_path_1e-16_ohm_m2": 9.56, "lowest_plasma_frequency_eV": 7.65, "highest_plasma_frequency_eV": 7.85, "resistivity_times_mean_free_path_along_best_axis_1e-16_ohm_m2": 9.28, "resistivity_times_mean_free_path_along_worst_axis_1e-16_ohm_m2": 9.75}, "structure": {"cell": {"a": 4.889, "b": 8.503, "c": 4.886, "beta": 109.82}, "sites": [["Pd", "2a", 0, 0, 0], ["Cu", "2d", 0, 0.5, 0.5], ["Ag", "4g", 0, 0.3368, 0], ["Ag", "4h", 0, 0.1654, 0.5]], "relaxed_in": "r²SCAN", "starting_structure": "a calculated one from the Alexandria database"}, "ground_state": {"method": "r²SCAN", "program": "dft", "energy_above_hull_meV_per_atom": 64, "magnetic_order": "none"}, "notes_on_the_results": {"notes": ["The plasma frequency is 7.85 eV at 3° from the normal to the bc plane, 7.74 along b and 7.65 at 3° from c, with a root mean square of 7.75. On their own k-mesh, these sums have 0.28 states per eV and atom at the Fermi level.", "The resistivity times λ is 9.28 × 10⁻¹⁶ Ω m² at 8° from the normal to the bc plane, 9.66 along b and 9.75 at 8° from c, with a harmonic mean of 9.56."]}, "run_times": {"this_property": ["r²SCAN single point with band energies, 11 runs (6 atoms, 8×8×8 k-mesh): from 9 s (bands at 251 k-points) to 27 s (bands at 1,227 k-points) on 16 vCPUs, summing to 2.6 min.", "BoltzTraP2, band interpolation and Boltzmann transport, 3 runs (6 atoms, 4 bands): from 11 s (251 irreducible k-points) to 26 s (1,810 irreducible k-points) on 4 vCPUs (AMD EPYC), summing to 49 s.", "BoltzTraP2, band interpolation and Boltzmann transport (6 atoms, 4 bands, 4,906 irreducible k-points): 75 s on 32 vCPUs (AMD EPYC).", "Together these used 85 vCPU-minutes."]}}